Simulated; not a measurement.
{"formula": "ZnS", "space_group": "P6_3mc", "property": "the electronic and static permittivities, Born charges and optical vibrations at Γ", "method": {"name": "the dielectric response, starting from the crystal as relaxed in r²SCAN+rVV10", "program": "our DFT code", "run_in": "r²SCAN+rVV10", "as_run": ["Our DFT code calculated the response to a field by perturbation theory in r²SCAN, and the vibrations at Γ from displacements in r²SCAN+rVV10, for the relaxed crystal."], "by_quantity": ["birefringence: r²SCAN, of the electrons alone, at long wavelengths; in size", "electronic permittivity: r²SCAN", "refractive index: r²SCAN, of the electrons alone, at long wavelengths"], "in_general": "Perturbation theory gives the electronic permittivity and, except in most magnets, the Born charges. Where it can't take the ground state's functional, another stands in. Harmonic vibrations give the ions' part. Against measurements, r²SCAN's electronic permittivity was typically 5% off (HSE06's 2%), at worst 31% high or 66% low, and the top frequency 3%. Across 120 crystals, r²SCAN's static permittivity was typically 4% off below 20, and 21% above. Our DFT code gives the electrons' response and force constants. A repeat uses VASP. Our own scripts take slopes where runs give only forces or Berry phases, impose symmetry and sum rules, find the modes, and apply Gonze and Lee's formulas."}, "notes": ["Our DFT code calculated the response to a field by perturbation theory in r²SCAN, and the vibrations at Γ from displacements in r²SCAN+rVV10, for the relaxed crystal."], "values": {"electronic_permittivity": "5.38 (in r²SCAN)", "static_permittivity": 8.3, "refractive_index": "2.32 (in r²SCAN)", "birefringence": "0.024 (in r²SCAN)", "lowest_optical_vibration_at_Γ_in_cm⁻¹": 70, "highest_vibration_at_Γ_without_the_longitudinal_shift_in_cm⁻¹": 344, "highest_vibration_at_Γ_with_the_longitudinal_shift_in_cm⁻¹": 348}, "structure": {"cell": {"a": 3.791, "c": 6.223}, "sites": [["Zn", "2b", "1/3", "2/3", 0], ["S", "2b", "1/3", "2/3", 0.3741]], "relaxed_in": "r²SCAN+rVV10", "starting_structure": "a measured one from the Crystallography Open Database"}, "notes_on_the_results": {"notes": ["Electronic permittivity ε∞, with the ions held: 5.35 in the plane of a and b and 5.46 along c, with a mean of 5.38. Well below the gap and above the vibrations, the mean gives a refractive index of 2.320, and the birefringence is 0.024, with the higher index for a field along c.", "Born charges in e, as means over directions: Zn +1.95, S −1.95. For a shift and a field along c they are +2.02 and −2.02.", "Static permittivity, with the ions free and the cell held: 8.10 in the plane of a and b and 8.59 along c, with a mean of 8.26. Of the 2.88 that the ions add to the mean, 1.84 comes from the vibration at 281 cm⁻¹ (kinetic energy 67% S and 33% Zn) and 1.04 from that at 277 cm⁻¹ (67% S and 33% Zn). The polar vibrations' mean frequency, weighted by what each adds and taken over inverse squares, is 280 cm⁻¹.", "Optical vibrations at Γ, without the longitudinal shift, in cm⁻¹: 70 (×2), 197, 277*, 281* (×2), 288 (×2), 344. Those marked * are infrared-active. The lowest one's kinetic energy is 75% Zn and 25% S, and the highest one's 97% S. With the field that a long polar wave brings, the highest frequency in any direction is 348 cm⁻¹, and that vibration's kinetic energy is 67% S and 33% Zn."]}, "run_times": {"this_calculation": ["Our DFT code, r²SCAN+rVV10 finite-difference Γ-point phonons with their ground state (4 atoms, 245 k-points): 2.4 min on 4 vCPUs (Intel Xeon).", "Our DFT code, r²SCAN DFPT permittivity and Born charges with their ground state (4 atoms, 245 k-points, 384-point k-mesh for the field's response in a reduced basis): 2.3 min on 4 vCPUs (Intel Xeon).", "Together these used 19 vCPU-minutes."]}}